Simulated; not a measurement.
{"formula": "BaMgGeSe4", "space_group": "P2_1/m", "property": "refractive index and optical absorption", "method": {"name": "r²SCAN+rVV10 by independent particles, moved to HSE06's gap, without excitons, local fields, phonons or spin–orbit coupling", "program": "dft", "known_error": "In our tests on 54 crystals with direct gaps over 1.2 eV, it missed the refractive index measured below the gap by 3% on average, while Abbe numbers were about a quarter too high, and absorption near the edge was often only half the measured."}, "notes": ["The onsets share the error of HSE06's gap. In our tests on 150 semiconductors to which it gave 1 to 4 eV, HSE06 missed the measured gap by 0.3 eV on average, and was up to about 1 eV too narrow in ionic ones.", "Coordinates of k are in the reciprocal axes of the conventional cell.", "The remaining notes are on the crystal's structure and ground state.", "The gap in r²SCAN+rVV10 is typically 20 to 30% too narrow, by our tests."], "values": {"refractive_index_at_long_wavelengths": 2.42, "electronic_permittivity": 5.87, "refractive_index_at_589_nm": 2.59, "refractive_index_at_589_nm_by_polarisation": {"at 25° from c": 2.57, "along b": 2.59, "at 40° from a": 2.63}, "birefringence_at_long_wavelengths": 0.079, "birefringence_at_589_nm": 0.058, "abbe_number": null, "onset_of_direct_absorption_at_1_per_μm_eV": 2.42, "onset_above_band_gap_eV": 0.35, "onset_of_direct_absorption_at_10_per_μm_eV": 3.47, "direct_absorption_at_589_nm_per_μm": 0, "efficiency_of_an_ideal_solar_cell_0.5_μm_thick_by_direct_absorption_percent": 11.6}, "structure": {"cell": {"a": 6.471, "b": 7.21, "c": 8.541, "beta": 105.18}, "sites": [["Ba", "2e", 0.227, 0.25, 0.0678], ["Mg", "2e", 0.2805, 0.25, 0.6219], ["Ge", "2e", 0.7981, 0.25, 0.6743], ["Se", "2e", 0.529, 0.25, 0.4316], ["Se", "2e", 0.6245, 0.25, 0.8869], ["Se", "4f", 0.039, -0.0003, 0.7205]], "relaxed_in": "r²SCAN+rVV10", "starting_structure": "a calculated one from the Alexandria database"}, "ground_state": {"method": "r²SCAN+rVV10", "program": "dft", "energy_above_hull_meV_per_atom": 94, "magnetic_order": "none"}, "notes_on_the_results": {"notes": ["Every transition is moved up by 0.56 eV, which makes the least direct gap 2.14 eV, as in HSE06. The band gap in HSE06 is 2.06 eV, and without phonons nothing is absorbed between the two.", "The transition across r²SCAN+rVV10's least direct gap, at the zone-boundary point k = (0, 0, 0.5), is forbidden or nearly so: its Kane energy 2|p|²/m is under 0.01 eV. The first transition at that point whose mean Kane energy is 1 eV or more lies 2.29 eV higher.", "Some polarisation reaches 1 per μm at 2.25 eV, and at 3.15 eV all of them do, a spread of 0.90 eV. The first polarisation lies along b and the last at 33° from c, 90° apart. In between, the strongest absorption falls back to 2.0 per μm, at 2.58 eV.", "Up to 9 eV, the mean ε₂, smoothed by 0.1 eV, has peaks of 10 at 5.9 eV and 10 at 6.8 eV.", "The mean index rises by 0.1330 from 656 to 486 nm, for an Abbe number of 12.0, which doesn't count, since the crystal absorbs at or near those wavelengths.", "Sunlight (AM1.5G) offers 13.2 mA/cm² above the band gap of 2.06 eV, of which a film 500 nm thick on a mirror, with no reflection at its front, absorbs 7.2 by direct transitions. With only the radiative loss of a perfect absorber with that gap, a film's efficiency would be 11.6%."]}, "run_times": {"this_property": ["HSE06 single point with band energies (14 atoms, 24 k-points, bands at 2 k-points): 30 s on 16 vCPUs (AMD EPYC).", "r²SCAN+rVV10 single point with independent-particle optics (14 atoms, 48 k-points, 24-point k-mesh for the optics, 177 bands, k·p interpolation between the k-points): 1.7 min on 4 vCPUs (AMD EPYC).", "r²SCAN+rVV10 single point with independent-particle optics (14 atoms, 48 k-points, 1 k-point for the optics, 36 empty bands): 41 s on 4 vCPUs (AMD EPYC).", "Together these used 18 vCPU-minutes."]}}